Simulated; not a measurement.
{"formula": "Sr3As2", "space_group": "Pnma", "property": "Seebeck coefficient against doping and temperature", "of": {"carriers": "electrons"}, "method": {"name": "Boltzmann equation at a constant relaxation time, on r²SCAN's bands with spin–orbit coupling and without rVV10", "program": "The DFT code and BoltzTraP2 26.3.1", "known_error": "In our only tests with gaps over 1 eV in r²SCAN, on three oxides and TiCoSb, whose gaps reach 2.2 eV, it fell short of all 14 measured coefficients, typically by a third. Our checks add no k-points between the lines that a note describes, so a value can occasionally be off by several times what they show, above all where many bands cross near an edge, as in a supercell."}, "notes": ["Each mass is that of one parabolic band with as many electrons and the same conductivity or Seebeck coefficient.", "The values without an axis are for grains of all orientations side by side.", "While one sign of carrier conducts, the coefficient depends on how the relaxation time changes with energy, and not on its length. The second set of values has scattering in proportion to the density of states, which in doped crystals missed measurements by more, nearly always falling short, and sometimes had the wrong sign.", "Doping only moves the Fermi level in the static crystal's bands, which is crude at 10²¹ per cm³. Phonon drag and polarons are left out, and whether the crystal can be so doped or so heated isn't calculated.", "The remaining notes are on the crystal's structure and ground state.", "The gap in r²SCAN+rVV10 is typically 20 to 30% too narrow, by our tests."], "structure": {"cell": {"a": 8.126, "b": 4.536, "c": 17.212}, "sites": [["Sr", "4c", 0.0178, 0.25, 0.106], ["Sr", "4c", 0.1425, 0.25, 0.7172], ["Sr", "4c", 0.369, 0.25, 0.9363], ["As", "4c", 0.1537, 0.25, 0.3007], ["As", "4c", 0.2681, 0.25, 0.5448]], "relaxed_in": "r²SCAN+rVV10", "starting_structure": "a guess, made by putting other elements into another crystal's structure, and relaxing or resizing it with learned potentials"}, "values": {"net_doping_per_cm3": [1e+18, 1e+19, 1e+20, 1e+21], "seebeck_coefficient_microvolt_per_K": {"300 K": [-336, -175, -126, -67], "600 K": [-573, -382, -230, -110], "900 K": [-674, -486, -300, -138]}, "seebeck_coefficient_with_scattering_by_density_of_states_microvolt_per_K": {"300 K": [-259, -81, 47, -6], "600 K": [-418, -223, -49, 30], "900 K": [-514, -318, -128, 10]}, "seebeck_coefficient_by_axis_microvolt_per_K": {"a": {"300 K": [-340, -180, -141, -80], "600 K": [-594, -403, -251, -120], "900 K": [-692, -502, -314, -143]}, "b": {"300 K": [-353, -198, -141, -55], "600 K": [-588, -396, -235, -95], "900 K": [-672, -484, -295, -124]}, "c": {"300 K": [-304, -129, -21, null], "600 K": [-484, -292, -143, null], "900 K": [-627, -442, -270, null]}}, "conductivity_over_relaxation_time_1e18_per_ohm_m_s": {"300 K": [0.092, 0.77, 3.7, 17], "600 K": [0.034, 0.32, 2.5, 15], "900 K": [0.02, 0.2, 1.8, 13]}, "conductivity_over_relaxation_time_by_axis_1e18_per_ohm_m_s": {"a": {"300 K": [0.088, 0.74, 3.7, 21], "600 K": [0.035, 0.34, 2.8, 20], "900 K": [0.023, 0.23, 2.1, 17]}, "b": {"300 K": [0.11, 1.0, 6.0, 28], "600 K": [0.049, 0.47, 3.9, 24], "900 K": [0.03, 0.3, 2.8, 20]}, "c": {"300 K": [0.076, 0.57, 1.4, null], "600 K": [0.017, 0.15, 0.86, null], "900 K": [0.0071, 0.068, 0.57, null]}}, "undoped_seebeck_coefficient_microvolt_per_K": {"600 K": -362, "900 K": -199}, "undoped_seebeck_coefficient_with_scattering_by_density_of_states_microvolt_per_K": {"600 K": -900, "900 K": -551}, "undoped_seebeck_coefficient_by_axis_microvolt_per_K": {"a": {"600 K": -435, "900 K": -326}, "b": {"600 K": -332, "900 K": -136}, "c": {"600 K": null, "900 K": null}}, "undoped_conductivity_over_relaxation_time_1e18_per_ohm_m_s": {"600 K": 2.7e-05, "900 K": 0.0027}, "undoped_conductivity_over_relaxation_time_by_axis_1e18_per_ohm_m_s": {"a": {"600 K": 2.8e-05, "900 K": 0.0028}, "b": {"600 K": 4.1e-05, "900 K": 0.0043}, "c": {"600 K": 1.4e-05, "900 K": null}}, "undoped_carriers_of_each_sign_per_cm3": {"600 K": 530000000000000.0, "900 K": 8.3e+16}, "fermi_level_above_the_conduction_band_bottom_eV": {"300 K": [-0.03, 0.04, 0.13, 0.24], "600 K": [-0.18, -0.06, 0.06, 0.22], "900 K": [-0.38, -0.2, -0.02, 0.19]}, "conductivity_mass_in_electron_masses": {"300 K": [0.31, 0.36, 0.76, 1.7], "600 K": [0.84, 0.88, 1.1, 1.8], "900 K": [1.4, 1.4, 1.5, 2.1]}, "seebeck_mass_in_electron_masses": {"300 K": [0.29, 0.36, 1.0, 2.3], "600 K": [0.92, 0.98, 1.3, 2.0], "900 K": [1.4, 1.5, 1.6, 1.8]}, "highest_power_factor_over_relaxation_time_1e10_W_per_m_K2_s": {"300 K": 8.9, "600 K": 20, "900 K": 26}, "doping_at_that_power_factor_per_cm3": {"300 K": 5e+20, "600 K": 6e+20, "900 K": 7e+20}, "seebeck_coefficient_at_that_power_factor_microvolt_per_K": {"300 K": -94, "600 K": -140, "900 K": -167}, "with_a_coefficient_of_at_least_100_microvolt_per_K": {"highest_power_factor_over_relaxation_time_1e10_W_per_m_K2_s": {"300 K": 8.8}, "doping_at_that_power_factor_per_cm3": {"300 K": 4e+20}, "seebeck_coefficient_at_that_power_factor_microvolt_per_K": {"300 K": -100}}, "gap_of_these_bands_eV": 1.2}, "ground_state": {"method": "r²SCAN+rVV10", "program": "dft", "energy_above_hull_meV_per_atom": 0, "magnetic_order": "none"}, "notes_on_the_results": {"notes": ["The bands have a gap of 1.20 eV, against a gap of 1.24 eV without spin–orbit coupling.", "The sums count the calculated bands' states within 1.2 eV of the band edges, with BoltzTraP2's limit on the Fermi function's argument (fd._FD_XMAX) set to 60. For the second set, our script finds the mean squared velocity at each energy in bins of 0.005 meV, on up to eight randomly shifted k-meshes.", "BoltzTraP2 interpolated the bands from 189 k-points that symmetry leaves distinct, and misses further points near the edges by about 3 meV. The crystal's lattice planes lie up to 17.2 Å apart, so each k-point near a band edge was put on a line of 16 across the zone, at right angles to those planes. As a check, the sums were repeated with lines of half as many, and with a Fourier series that is smoother from one line to the next, each time with other random shifts. That changes the given tables of Seebeck coefficients and conductivities by 5% or less, with a coefficient's size taken as at least 86 μV/K and at most 500. Any that it changes by over 5%, or doesn't give, is null, as is an axis's coefficient wherever its conductivity is. So is any mass or power factor that rests on one, or itself changes by over 10%, or whose best doping isn't settled.", "The undoped values hang on the gap, and the coefficient above all on the assumption that electrons and holes have the same relaxation time. At 600 and 900 K they hold only for a perfect crystal, since a real one's defects can outnumber so few carriers. At 300 K so few carriers cross the gap that they aren't given.", "The highest power factor is sought among the dopings of 10¹⁷ to 10²¹ per cm³ that give the coefficient the carriers' own sign, and leave the Fermi level within 0.5 eV of the gap. At 300 K its coefficient is under 100 μV/K in size, so the carriers' own conduction of heat would leave a poor thermoelectric."]}, "run_times": {"this_property": ["r²SCAN single point, 2 runs (20 atoms): 15 s (16 k-points) and 33 s (64 k-points) on 4 vCPUs (AMD EPYC).", "r²SCAN single point with band energies (20 atoms, 16 k-points, bands at 45 k-points): 21 s on 16 vCPUs (AMD EPYC).", "r²SCAN single point with band energies (20 atoms, 16 k-points, bands at 4 k-points): 16 s on 4 vCPUs (AMD EPYC).", "r²SCAN+SOC single point with band energies, 3 runs (20 atoms, 16 k-points): from 29 s (bands at 9 k-points) to 66 s (bands at 45 k-points) on 16 vCPUs (Intel Xeon), summing to 2.5 min.", "r²SCAN+SOC single point with band energies (20 atoms, 16 k-points, bands at 151 k-points): 9.3 min on 16 vCPUs (Intel Xeon).", "BoltzTraP2, band interpolation and Boltzmann transport, 3 runs (20 atoms, 24 bands): from 16 s (104 irreducible k-points) to 23 s (189 irreducible k-points) on 4 vCPUs (AMD EPYC), summing to 58 s.", "Together these used 3.4 vCPU-hours."]}}